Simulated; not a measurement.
{"formula": "Na2NiO2", "space_group": "Cmc2_1", "property": "Seebeck coefficient against doping and temperature", "of": {"carriers": "holes"}, "method": {"name": "Boltzmann equation at a constant relaxation time, on r²SCAN+U's bands with spin–orbit coupling", "program": "The DFT code and BoltzTraP2 26.3.1", "known_error": "In our only tests with gaps over 1 eV in r²SCAN, on three oxides and TiCoSb, whose gaps reach 2.2 eV, it fell short of all 14 measured coefficients, typically by a third. Our checks add no k-points between the lines that a note describes, so a value can occasionally be off by several times what they show, above all where many bands cross near an edge, as in a supercell."}, "notes": ["Each mass is that of one parabolic band with as many holes and the same conductivity or Seebeck coefficient.", "While one sign of carrier conducts, the coefficient depends on how the relaxation time changes with energy, and not on its length. The second set of values has scattering in proportion to the density of states, which in doped crystals missed measurements by more, nearly always falling short, and sometimes had the wrong sign.", "Doping only moves the Fermi level in the static crystal's bands, which is crude at 10²¹ per cm³. Phonon drag and polarons are left out, and whether the crystal can be so doped or so heated isn't calculated.", "The remaining notes are on the crystal's structure and ground state.", "In a compound of low-spin Fe, Co or Ni without moments, the gap in r²SCAN+U can be too wide as well as too narrow."], "caution": "Some of these results are doubtful; see the notes after them.", "structure": {"cell": {"a": 2.811, "b": 10.034, "c": 8.233}, "sites": [["Na", "4a", 0, 0.1041, 0], ["Na", "4a", 0, 0.3501, 0.1781], ["Ni", "4a", 0, 0.3785, 0.8459], ["O", "4a", 0, 0.0199, 0.2578], ["O", "4a", 0, 0.2212, 0.4406]], "relaxed_in": "r²SCAN+U (U = 2.4 eV on Ni)", "starting_structure": "a measured one from the Crystallography Open Database"}, "values": {"net_doping_per_cm3": [1e+18, 1e+19, 1e+20, 1e+21], "seebeck_coefficient_microvolt_per_K": {"300 K": [814, 616, 418, 222], "600 K": [869, 671, 472, 273], "900 K": [894, 696, 498, 298]}, "seebeck_coefficient_with_scattering_by_density_of_states_microvolt_per_K": {"300 K": [797, 599, 401, 211], "600 K": [872, 674, 476, 279], "900 K": [908, 710, 511, 313]}, "seebeck_coefficient_by_axis_microvolt_per_K": {"a": {"300 K": [815, 616, 418, 222], "600 K": [872, 673, 475, 276], "900 K": [898, 700, 501, 302]}, "b": {"300 K": [828, 629, 431, 231], "600 K": [859, 660, 462, 261], "900 K": [870, 672, 473, 272]}, "c": {"300 K": [763, 565, 366, 167], "600 K": [816, 618, 419, 220], "900 K": [844, 646, 447, 248]}}, "conductivity_over_relaxation_time_1e18_per_ohm_m_s": {"300 K": [0.0076, 0.076, 0.76, 7.5], "600 K": [0.007, 0.07, 0.7, 6.9], "900 K": [0.0065, 0.065, 0.65, 6.4]}, "conductivity_over_relaxation_time_by_axis_1e18_per_ohm_m_s": {"a": {"300 K": [0.02, 0.2, 2.0, 20], "600 K": [0.018, 0.18, 1.8, 18], "900 K": [0.017, 0.17, 1.7, 17]}, "b": {"300 K": [0.0022, 0.022, 0.22, 2.3], "600 K": [0.0021, 0.021, 0.21, 2.1], "900 K": [0.0018, 0.018, 0.18, 1.7]}, "c": {"300 K": [0.00082, 0.0082, 0.081, 0.72], "600 K": [0.00049, 0.0049, 0.049, 0.45], "900 K": [0.00036, 0.0036, 0.036, 0.34]}}, "fermi_level_below_the_valence_band_top_eV": {"300 K": [-0.19, -0.13, -0.07, 0.0], "600 K": [-0.42, -0.3, -0.18, -0.05], "900 K": [-0.66, -0.48, -0.3, -0.12]}, "conductivity_mass_in_electron_masses": {"300 K": [3.7, 3.7, 3.7, 3.7], "600 K": [4.0, 4.0, 4.0, 4.1], "900 K": [4.3, 4.3, 4.3, 4.4]}, "seebeck_mass_in_electron_masses": {"300 K": [12, 12, 12, 12], "600 K": [9.2, 9.2, 9.1, 8.9], "900 K": [7.4, 7.4, 7.4, 7.2]}, "highest_power_factor_over_relaxation_time_1e10_W_per_m_K2_s": {"300 K": 37, "600 K": 52, "900 K": 57}, "doping_at_that_power_factor_per_cm3": {"300 K": 1e+21, "600 K": 1e+21, "900 K": 1e+21}, "seebeck_coefficient_at_that_power_factor_microvolt_per_K": {"300 K": 222, "600 K": 273, "900 K": 298}, "gap_of_these_bands_eV": 2.32}, "ground_state": {"method": "r²SCAN+U", "program": "dft", "energy_above_hull_meV_per_atom": 0, "magnetic_order": "none"}, "notes_on_the_results": {"notes": ["Those differ slightly, which adds to the error of any difference between the runs, and can by itself fail a check.", "The bands have a gap of 2.32 eV, against a gap of 2.32 eV without spin–orbit coupling.", "Within 0.3 eV of their top, the valence bands have maxima at the zone-boundary point k = (0.5, 0.5, 0) (one valley), at the zone-boundary point k = (0, 1, 0.5) (one valley, shared by 2 bands, 0.01 eV lower) and at the zone-boundary point k = (0.5, 0.5, 0.5) (one valley, 0.03 eV lower). Here k is in the reciprocal axes of the conventional cell. Valleys with a barrier of under 15 meV between them count as one. Where two bands cross, the interpolation can make the crossing look like a valley.", "The sums count the calculated bands' states within 1.2 eV of the band edges, with BoltzTraP2's limit on the Fermi function's argument (fd._FD_XMAX) set to 60. For the second set, our script finds the mean squared velocity at each energy in bins of 0.005 meV, on up to eight randomly shifted k-meshes.", "BoltzTraP2 interpolated the bands from 828 k-points that symmetry leaves distinct, and misses further points near the edges by about 1 meV. The crystal's lattice planes lie up to 8.2 Å apart, so each k-point near a band edge was put on a line of 16 across the zone, at right angles to those planes. As a check, the sums were repeated with lines of half as many, and with a Fourier series that is smoother from one line to the next, each time with other random shifts. That changes the given tables of Seebeck coefficients and conductivities by 3% or less, with a coefficient's size taken as at least 86 μV/K and at most 500.", "The values without an axis are for grains of all orientations side by side. It can conduct under 5% as well along c as it does at best, so the coefficient there is of little use.", "The highest power factor is sought among the dopings of 10¹⁷ to 10²¹ per cm³ that give the coefficient the carriers' own sign, and leave the Fermi level within 0.5 eV of the gap. At 300, 600 and 900 K it is still rising at one of those limits."]}, "run_times": {"this_property": ["r²SCAN+U+SOC single point with band energies, 2 runs (10 atoms, 96 k-points): 27 s (bands at 88 k-points) and 58 s (bands at 291 k-points) on 16 vCPUs (Intel Xeon).", "r²SCAN+U+SOC single point with band energies, 2 runs (10 atoms, 96 k-points): 5.0 min (bands at 247 k-points) and 13 min (bands at 248 k-points) on 4 vCPUs (Intel Xeon).", "BoltzTraP2, band interpolation and Boltzmann transport, 3 runs (10 atoms, 18 bands): from 33 s (427 irreducible k-points) to 52 s (828 irreducible k-points) on 4 vCPUs (AMD EPYC), summing to 2.2 min.", "BoltzTraP2, band interpolation and search for valleys (10 atoms, 18 bands, 339 irreducible k-points): 2 s on 4 vCPUs (AMD EPYC).", "Together these used 1.7 vCPU-hours."]}}